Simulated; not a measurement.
{"formula": "SrRh2Ge2", "space_group": "I4/mmm", "property": "dilute substitutional solute", "of": {"solute": "B", "on_the_site_of": "Ge"}, "method": {"name": "r²SCAN supercell, relaxed in a fixed cell and corrected for its strain", "program": "dft", "known_error": "In pure non-magnetic metals, plain r²SCAN missed 22 measured heats of solution by 0.13 eV on average and up to 0.5, 32 changes of volume by 0.6 Å³ and up to 3.8, with transition metals' the worst, and 18 bindings with a vacancy by 0.07 eV and up to 0.2, and all three heats at saturation were 0.3 to 0.7 eV too high; no compound was checked."}, "notes": ["One atom of B took the place of one of Ge in a supercell of 50 atoms that repeats every 9.4 Å, and the atoms were relaxed in the fixed cell."], "structure": {"cell": {"a": 4.19, "c": 10.864}, "sites": [["Sr", "2a", 0, 0, 0], ["Rh", "4d", 0, 0.5, 0.25], ["Ge", "4e", 0, 0, 0.3664]], "relaxed_in": "r²SCAN", "starting_structure": "a calculated one from the Materials Project"}, "values": {"replaces": "Ge", "heat_of_solution_from_its_element_eV": -0.71, "chemical_potential_of_the_replaced_atom_for_that_heat_from_its_element_eV": -1.63, "heat_of_solution_at_saturation_eV": 0.4, "change_of_volume_Å3_per_solute_atom": -4.5}, "ground_state": {"method": "r²SCAN", "program": "dft", "energy_above_hull_meV_per_atom": 0, "magnetic_order": "none"}, "notes_on_the_results": {"notes": ["Its heat of solution on Ge is −0.71 eV, counted from α-rhombohedral B (space group R-3m), so dissolving it gives off heat. That is for the growth of the host that favours the solute most, with a chemical potential, counted from the element at 0 K, of −1.63 eV for Ge, in equilibrium with solid SrRh₂Ge (structure by analogy). At saturation the heat on Ge is 0.40 eV, with chemical potentials, counted from the elements at 0 K, of −0.38 eV for B and −0.89 eV for Ge, in equilibrium with solid SrRh₂B₂ from the Materials Project. The higher the heat at saturation, the less dissolves there. The other elements' sites weren't calculated, and may be cheaper.", "Relaxing moves the nearest atoms: 4 Rh by 0.07 Å inwards; 1 Ge by 0.08 Å outwards. The B ends 0.65 Å off the site, and as nearest neighbours has 4 Rh at 2.11 Å. By the cell's stress and the host's bulk modulus, each atom of B would shrink the crystal by 4.5 Å³, or 24% of a mean atom's volume. This state has no moments, and no run started with one on the solute.", "No site between the atoms was calculated, and B usually prefers one in a metal. The cell was relaxed again after the B had been pushed 0.3 Å off its place, so that no symmetry could hold it. That gained no more than 0.02 eV. A lower form may still have been missed. Zero-point motion and the entropy of vibrations are left out."]}, "run_times": {"this_property": ["Choice of a supercell: 2 s on 16 vCPUs (Intel Xeon).", "r²SCAN single point, 5 runs: from 27 s (5 atoms, 1,680 k-points) to 4.3 min (50 atoms, 168 k-points) on 16 vCPUs (AMD EPYC), summing to 6.8 min.", "r²SCAN relaxation in a fixed cell, 3 runs (50 atoms, 18 k-points): from 53 s (5 steps) to 63 s (6 steps) on 16 vCPUs (AMD EPYC), summing to 2.8 min.", "Together these used 2.6 vCPU-hours.", "Its runs, timed or not, include those on the perfect crystal, but not any shared ones behind its elements' energies and its competing phases."]}}